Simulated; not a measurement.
{"formula": "RbK2AuO2", "space_group": "Pnnm", "property": "spin–orbit splittings at the band edges", "method": {"name": "r²SCAN with spin–orbit coupling", "program": "dft", "known_error": "In our tests on 11 semiconductors with no atom heavier than tellurium, r²SCAN's split-off energies were typically 5% under the measured ones (in Carrier and Wei, arXiv:cond-mat/0403409), while its gaps are usually too narrow, and its spin splittings have had only one test against measurement (Sakano et al., arXiv:1205.3005)."}, "notes": ["The bands, and so the gap, were made self-consistent with spin–orbit coupling, with no atom moved.", "The crystal has an inversion, which with time reversal keeps every level twofold, so no band's spins are split.", "Coordinates of k are in the reciprocal axes of the conventional cell.", "The remaining notes are on the crystal's structure and ground state.", "In our tests on compounds of Rh, Ir, Pd, Pt or Au with oxygen or a halogen, the gap in r²SCAN was typically 30 to 50% narrower than HSE06's, which may itself be too wide.", "With spin–orbit coupling a gap in r²SCAN is usually too narrow, so it needn't be nearer the real one than the gap without."], "values": {"r²SCAN_gap_without_the_coupling_eV": 2.31, "r²SCAN_gap_with_the_coupling_eV": 2.16, "valence_top_at": "zone-boundary point k = (0, 0.5, 0.5)", "conduction_bottom_at": "near k = (0, 0, 0.47)", "valence_spin_splitting_meV": 0, "valence_spin_splitting_coefficient_α_eV_Å": 0, "conduction_spin_splitting_meV": 0, "conduction_spin_splitting_coefficient_α_eV_Å": 0}, "structure": {"cell": {"a": 5.889, "b": 10.812, "c": 4.379}, "sites": [["Rb", "2a", 0, 0, 0], ["K", "4g", 0.4007, 0.2364, 0], ["Au", "2c", 0, 0.5, 0], ["O", "4g", 0.2462, 0.6286, 0]], "relaxed_in": "r²SCAN", "starting_structure": "a calculated one, made by putting other elements into a structure from the Materials Project or the Crystallography Open Database and relaxing it with the learned potential PET-OMat"}, "ground_state": {"method": "r²SCAN", "program": "dft", "energy_above_hull_meV_per_atom": 3, "magnetic_order": "none"}, "notes_on_the_results": {"notes": ["Without the coupling, neither edge is a threefold level that lies clear of the other bands, so no split-off energy is given."]}, "run_times": {"this_property": ["r²SCAN+SOC single point with band energies (12 atoms, 36 k-points, with a search for the band edges over many further k-points): 6 s on 16 vCPUs (AMD EPYC)."]}}